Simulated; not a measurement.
{"formula": "K3Bi3ZrS8", "space_group": "R-3m", "property": "Bader charges", "method": {"name": "r²SCAN+rVV10, with Bader's analysis of the density", "program": "our DFT code", "known_error": "In our tests on over 100 crystals, our DFT code's and VASP's mean charges of an element differed by 0.01 e in the median, and by about 0.3 e at most, in perchlorates, where our DFT code's match a calculation with all the electrons."}, "notes": ["A Bader charge is not an oxidation state: in a salt it's usually smaller, and in an alloy it also counts how the atoms share the space.", "Our own script averages the atoms' charges, and gives any maximum of the density on a bond between two like atoms of a non-metal or metalloid to those atoms.", "The values leave out spin–orbit coupling.", "The remaining notes are on the crystal's structure and ground state.", "Without spin–orbit coupling, the gap in r²SCAN+rVV10 of a compound of Pb, Bi or Po can be far wider than the real one, as it is in PbTe and Bi₂Te₃.", "With spin–orbit coupling a gap in r²SCAN+rVV10 is usually too narrow, so it needn't be nearer the real one than the gap without."], "structure": {"cell": {"a": 8.024, "c": 22.3}, "sites": [["K", "9d", 0.5, 0, 0.5], ["Bi", "9e", 0.5, 0, 0], ["Zr", "3a", 0, 0, 0], ["S", "6c", 0, 0, 0.2616], ["S", "18h", 0.1547, 0.8453, 0.0659]], "relaxed_in": "r²SCAN+rVV10", "starting_structure": "a calculated one from the Alexandria database"}, "values": {"mean_charges_e": {"K": 0.82, "Bi": 1.4, "Zr": 2.21, "S": -1.11}, "mean_basin_volumes_Å3": {"K": 21.3, "Bi": 21.9, "Zr": 12.8, "S": 32.3}}, "ground_state": {"method": "r²SCAN+rVV10", "program": "our DFT code", "energy_above_hull_meV_per_atom": 2, "magnetic_order": "none"}, "notes_on_the_results": {"notes": ["The basins leave out 3% of the cell, where the density is under 0.001 electrons per bohr³."]}, "run_times": {"this_property": ["Our DFT code, r²SCAN+rVV10 single point with Bader charges (15 atoms, 100 k-points): 20 s on 4 vCPUs (AMD EPYC)."]}}